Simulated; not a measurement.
{"formula": "Pd3SnO6", "space_group": "Cmmm", "property": "a calculation that gave no result", "of": {"calculation": "magnetocrystalline anisotropy", "settings": {"functional": "r2SCAN", "self-consistent": false}}, "method": {"name": "magnetocrystalline anisotropy, for the crystal as relaxed in r²SCAN", "program": "dft"}, "notes": ["The remaining notes are on the crystal's structure and ground state.", "Without a U, r²SCAN can turn an insulating oxide or halide with moments into a metal.", "r²SCAN can give a metal moments that are too large, or that the real one lacks, and can choose the wrong order."], "structure": {"cell": {"a": 6.995, "b": 10.01, "c": 3.34}, "sites": [["Pd", "2a", 0, 0, 0], ["Pd", "4f", 0.25, 0.25, 0.5], ["Sn", "2b", 0.5, 0, 0], ["O", "4j", 0, 0.3648, 0.5], ["O", "8p", 0.2162, 0.1258, 0]], "relaxed_in": "r²SCAN", "starting_structure": "a calculated one from the Alexandria database"}, "ground_state": {"method": "r²SCAN", "program": "dft", "energy_above_hull_meV_per_atom": 114, "magnetic_order": "antiferromagnetic"}, "notes_on_the_results": {"notes": ["The anisotropy is not settled, since the spins' response to spin–orbit coupling could not be solved."]}, "run_times": {"this_calculation": ["r²SCAN single point with force-theorem magnetic anisotropy, stopped by an error (20 atoms, 162 k-points, spin-polarised): 39 s on 16 vCPUs (AMD EPYC)."]}}